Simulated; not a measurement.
{"formula": "KLa2CuS4", "space_group": "Cmcm", "property": "band gap under pressure", "method": {"name": "r²SCAN+rVV10, from cells of slightly less and more volume with the shape and atoms relaxed, at 0 K", "program": "dft", "known_error": "In our tests of r²SCAN on nine mostly stiff crystals without moments, the gap's dE/d ln V was on average 1.0 eV from the measured one and its dE/dP 7 meV per GPa, though a soft crystal's error per GPa can be many times that."}, "notes": ["The remaining notes are on the crystal's structure and ground state.", "r²SCAN+rVV10 puts Cu's and Ag's filled d levels too high, so such a compound's gap is typically 0.6 to 1.1 eV too narrow, and can close."], "structure": {"cell": {"a": 4.128, "b": 14.053, "c": 14.072}, "sites": [["K", "4c", 0, 0.1056, 0.25], ["La", "8f", 0, 0.3653, 0.0615], ["Cu", "4c", 0, 0.8361, 0.25], ["S", "4a", 0, 0, 0], ["S", "4c", 0, 0.4283, 0.25], ["S", "8f", 0, 0.2632, 0.6177]], "relaxed_in": "r²SCAN+rVV10", "starting_structure": "a calculated one from the Alexandria database"}, "values": {"gap_slope_with_pressure_meV_per_GPa": -31.5, "gap_slope_with_log_volume_eV": 1.59, "least_direct_gap_slope_with_log_volume_eV": 1.4, "hydrostatic_bulk_modulus_GPa": 50.5}, "ground_state": {"method": "r²SCAN+rVV10", "program": "dft", "energy_above_hull_meV_per_atom": 12, "band_gap_eV": 1.28, "magnetic_order": "none"}, "notes_on_the_results": {"notes": ["With 2% less and more volume (steps of 0.02 in ln V), and the shape and atoms relaxed, the pressure changes by +1.06 and −0.97 GPa, which is a bulk modulus of 50.5 GPa. Each 1% of volume changes a by 0.29%, b by 0.41% and c by 0.29%.", "The r²SCAN+rVV10 gap changes by −32 meV when squeezed and by +32 meV when stretched, so dE/d ln V is 1.59 eV and dE/dP is −31.5 meV per GPa.", "The least direct gap changes by −28 meV when squeezed and by +28 meV when stretched, so its dE/d ln V is 1.40 eV and its dE/dP is −27.6 meV per GPa."]}, "run_times": {"this_property": ["r²SCAN+rVV10 relaxation in a fixed cell, 6 runs (16 atoms, 96 k-points): from 19 s to 35 s (both of those: 4 steps) on 16 vCPUs (Intel Xeon), summing to 2.5 min.", "r²SCAN+rVV10 single point with band energies, 3 runs (16 atoms, 24 k-points): from 9 s to 17 s (both of those: bands at 32 k-points) on 16 vCPUs (Intel Xeon), summing to 40 s.", "Together these used 50 vCPU-minutes."]}}